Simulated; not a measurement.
{"formula": "K2TiO3", "space_group": "Cmcm", "property": "point defect", "of": {"defect": "interstitial O"}, "method": {"name": "HSE06 supercell at one k-point, with the atoms held where r²SCAN left them after a search in PBEsol, and corrected for its size", "program": "VASP 6.6.1, with our DFT code for the band gap and the permittivities, and pydefect 0.10.1 for the correction"}, "notes": ["Charges from +2 to −2 were calculated, in a supercell of 72 atoms whose images lie 10.0 Å apart. There, at one mean-value k-point, away from Γ, VASP relaxed 16 defect structures with PBEsol, and then, with r²SCAN, the best at each charge that the defect held. A relaxation stops, often at its first step in the second functional, once it is predicted to gain under 4 meV more in the first or 8 meV in the second, and that gain is counted. One that runs out of steps may have up to 50 meV left. The size correction (after Kumagai and Oba) uses a static permittivity of 7 to 24 by axis.", "Only its likeliest places were calculated, so a lower one may have been missed.", "The remaining notes are on the crystal's structure and ground state.", "In a wide-gap oxide of Ti, V, Nb, Ta, Mo or W, the gap in r²SCAN is typically 0 to 15% below the measured edge of absorption, by our tests."], "caution": "Some of these results are doubtful; see the notes after them.", "values": {"stable_charges": null, "transition_levels": null}, "structure": {"cell": {"a": 10.029, "b": 6.955, "c": 5.446}, "sites": [["K", "8g", 0.1624, 0.1482, 0.25], ["Ti", "4c", 0, 0.5852, 0.25], ["O", "4c", 0, 0.8379, 0.25], ["O", "8e", 0.3737, 0, 0]], "relaxed_in": "r²SCAN", "starting_structure": "a calculated one from the Materials Project"}, "ground_state": {"method": "r²SCAN", "program": "our DFT code", "energy_above_hull_meV_per_atom": 0, "magnetic_order": "none"}, "notes_on_the_results": {"notes": ["VASP then ran HSE06 on four of the defect's structures and on the perfect cell, with the atoms held. Those are the states that were stable in r²SCAN or might become so, and the hybrid hasn't tested any other charge. The valence-band top is the perfect cell's highest level, moved by r²SCAN's step from its k-point to the true top, and the gap of 5.2 eV is HSE06's by our DFT code.", "Its levels in HSE06 aren't settled, since not every run finished soundly.", "Counting from the valence-band top, the study from r²SCAN's energies, in the same gap, has (+1/0) at 0.51 eV; (0/−1) at 2.98 eV; (−1/−2) at 3.11 eV. Not all of that study's levels are settled.", "These further numbers aren't settled. By HSE06's own states, at 0, −1 and −2, (0/−2) lies 2.02 eV below the conduction-band bottom."], "on_the_method": {"known_error": "This sort of defect wasn't checked systematically, but donors' levels deeper than 0.1 eV were 0.3 eV from measured ones on average, and anion vacancies' 0.5 eV."}}, "run_times": {"this_property": ["Our DFT code, r²SCAN single point (12 atoms, 75 k-points): 8 s on 4 vCPUs (AMD EPYC).", "Our DFT code, HSE06 single point with band energies (12 atoms, 36 k-points, bands at 2 k-points): 36 s on 16 vCPUs (AMD EPYC).", "Our DFT code, r²SCAN single point with band energies (12 atoms, 90 k-points, bands at 4 k-points): 8 s on 4 vCPUs (AMD EPYC).", "Our DFT code, r²SCAN DFPT Γ-point phonons, permittivity and Born charges with their ground state (12 atoms, 75 k-points, further k-points of its own for the field's response): 27 s on 16 vCPUs (AMD EPYC).", "pydefect, finite-size charge corrections, 17 runs: 2 to 4 s each on 4 vCPUs, summing to 38 s.", "Its runs, timed or not, include those on the perfect crystal, and the semilocal search for the defect's structures."]}}